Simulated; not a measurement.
{"formula": "K2TlCdCl5", "space_group": "Immm", "property": "effective masses", "method": {"name": "r²SCAN+rVV10 without spin–orbit coupling or phonons, as the bare bands' conductivity masses, averaged over each edge's carriers at 300 K", "program": "The DFT code and BoltzTraP2 26.3.1", "known_error": "Without spin–orbit coupling, masses in compounds of Tl, Pb, Bi, Po or At can be far off, and in our tests on two lead chalcogenides were about four times the measured ones or more."}, "notes": ["A carrier's mass is the harmonic mean over directions.", "The distance to the next band is the least at one k-point, among the states within 0.1 eV of the edge.", "Spin–orbit coupling on its heavy atoms can change the masses markedly.", "Values are capped at 50 mₑ. A heavier mass is only rough, and the interpolation's noise can make it far too light.", "Coordinates of k are in the reciprocal axes of the conventional cell.", "The remaining notes are on the crystal's structure and ground state.", "Without spin–orbit coupling, the gap in r²SCAN+rVV10 of a halide of Tl or Pb is typically about 10% too narrow.", "With spin–orbit coupling a gap in r²SCAN+rVV10 is usually too narrow, so it needn't be nearer the real one than the gap without."], "values": {"electron_mass_mₑ": 1.6, "electron_masses_by_direction_mₑ": {"along a": 0.84, "along b": 1.8, "along c": 5.7}, "electron_density_of_states_mass_mₑ": 2.4, "effective_density_of_conduction_states_at_300_K_per_cm3": 9.1e+19, "conduction_bottom_at": "zone-boundary point k = (0, 0, 1)", "distance_to_the_next_conduction_band_eV": 0.25, "hole_mass_mₑ": 1.6, "hole_masses_by_direction_mₑ": {"along b": 0.53, "along a": "over 50", "along c": "over 50"}, "hole_density_of_states_mass_mₑ": 8.0, "effective_density_of_valence_states_at_300_K_per_cm3": 5.7e+20, "valence_top_at": "zone-boundary point k = (0, 0, 1)", "distance_to_the_next_valence_band_eV": 0.12}, "structure": {"cell": {"a": 5.004, "b": 7.23, "c": 14.8}, "sites": [["K", "4i", 0, 0, 0.2948], ["Tl", "2b", 0, 0.5, 0.5], ["Cd", "2d", 0.5, 0, 0.5], ["Cl", "2c", 0.5, 0.5, 0], ["Cl", "8l", 0, 0.2477, 0.1278]], "relaxed_in": "r²SCAN+rVV10", "starting_structure": "a calculated one from the Alexandria database"}, "ground_state": {"method": "r²SCAN+rVV10", "program": "dft", "energy_above_hull_meV_per_atom": 57, "magnetic_order": "none"}, "notes_on_the_results": {"notes": ["Holes, whose edge lies at the zone-boundary point k = (0, 0, 1): 0.53 mₑ along b, over 57 along a and over 57 along c, with a harmonic mean of 1.57. Their density-of-states mass, with all bands and valleys, is 8.02 mₑ. At the edge's own wavevector, the next band lies 0.35 eV lower. Among the states within 0.1 eV of the edge, that vertical distance falls to about 0.12 eV."]}, "run_times": {"this_property": ["r²SCAN+rVV10 single point with band energies, 2 runs (9 atoms, 48 k-points): 13 s (bands at 1 k-point) and 22 s (bands at 42 k-points) on 4 vCPUs (Intel Xeon).", "r²SCAN+rVV10 single point with band energies, 4 runs (9 atoms, 48 k-points): from 11 s (bands at 235 k-points) to 15 s (bands at 320 k-points) on 16 vCPUs (Intel Xeon), summing to 52 s.", "BoltzTraP2, band interpolation and Boltzmann transport (9 atoms, 6 bands, 492 irreducible k-points): 5 s on 4 vCPUs (AMD EPYC).", "Together these used 17 vCPU-minutes."]}}